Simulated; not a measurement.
{"formula": "Ag2S", "space_group": "Cmcm", "property": "Seebeck coefficient against doping and temperature", "of": {"carriers": "holes"}, "method": {"name": "Boltzmann equation at a constant relaxation time, on HSE06's bands with spin–orbit coupling, as our own script fitted them to its levels and r²SCAN's", "program": "The DFT code and BoltzTraP2 26.3.1"}, "notes": ["BoltzTraP2 interpolated the bands from 504 k-points that symmetry leaves distinct, and misses further points near the edges by about 2 meV.", "Each mass is that of one parabolic band with as many holes and the same conductivity or Seebeck coefficient.", "The values without an axis are for grains of all orientations side by side.", "While one sign of carrier conducts, the coefficient depends on how the relaxation time changes with energy, and not on its length. The second set of values has scattering in proportion to the density of states, which in doped crystals missed measurements by more, nearly always falling short, and sometimes had the wrong sign.", "Doping only moves the Fermi level in the static crystal's bands, which is crude at 10²¹ per cm³. Phonon drag and polarons are left out, and whether the crystal can be so doped or so heated isn't calculated.", "The remaining notes are on the crystal's structure and ground state.", "r²SCAN puts Cu's and Ag's filled d levels too high, so such a compound's gap is typically 0.6 to 1.1 eV too narrow, and can close."], "caution": "Some of these results are doubtful; see the notes after them.", "structure": {"cell": {"a": 4.759, "b": 6.964, "c": 7.379}, "sites": [["Ag", "4a", 0, 0, 0], ["Ag", "4c", 0, 0.3872, 0.25], ["S", "4c", 0, 0.7751, 0.25]], "relaxed_in": "r²SCAN", "starting_structure": "a measured one from the Crystallography Open Database"}, "values": {"net_doping_per_cm3": [1e+18, 1e+19, 1e+20, 1e+21], "seebeck_coefficient_microvolt_per_K": {"300 K": [625, 428, 235, 85], "600 K": [719, 521, 324, 145], "900 K": [771, 573, 376, 187]}, "seebeck_coefficient_with_scattering_by_density_of_states_microvolt_per_K": {"300 K": [579, 382, 190, 35], "600 K": [660, 462, 266, 87], "900 K": [711, 513, 316, 130]}, "seebeck_coefficient_by_axis_microvolt_per_K": {"a": {"300 K": [634, 436, 243, 94], "600 K": [732, 533, 337, 157], "900 K": [785, 587, 390, 200]}, "b": {"300 K": [623, 425, 232, 81], "600 K": [714, 515, 319, 139], "900 K": [762, 564, 366, 176]}, "c": {"300 K": [628, 431, 238, 89], "600 K": [730, 532, 336, 161], "900 K": [803, 605, 408, 226]}}, "conductivity_over_relaxation_time_1e18_per_ohm_m_s": {"300 K": [0.048, 0.48, 4.7, 43], "600 K": [0.042, 0.42, 4.2, 37], "900 K": [0.036, 0.36, 3.5, 32]}, "conductivity_over_relaxation_time_by_axis_1e18_per_ohm_m_s": {"a": {"300 K": [0.03, 0.3, 3.0, 30], "600 K": [0.029, 0.29, 2.8, 27], "900 K": [0.026, 0.26, 2.6, 24]}, "b": {"300 K": [0.1, 1.0, 10, 89], "600 K": [0.088, 0.88, 8.7, 76], "900 K": [0.072, 0.72, 7.1, 64]}, "c": {"300 K": [0.01, 0.1, 1.0, 9.6], "600 K": [0.0094, 0.094, 0.93, 8.7], "900 K": [0.0087, 0.087, 0.87, 8.4]}}, "fermi_level_below_the_valence_band_top_eV": {"300 K": [-0.13, -0.07, 0.0, 0.11], "600 K": [-0.31, -0.19, -0.07, 0.08], "900 K": [-0.52, -0.34, -0.16, 0.04]}, "conductivity_mass_in_electron_masses": {"300 K": [0.59, 0.59, 0.6, 0.66], "600 K": [0.67, 0.67, 0.68, 0.76], "900 K": [0.79, 0.79, 0.8, 0.88]}, "seebeck_mass_in_electron_masses": {"300 K": [2.8, 2.8, 2.8, 3.0], "600 K": [2.9, 2.9, 2.9, 2.9], "900 K": [2.9, 2.9, 2.9, 2.9]}, "highest_power_factor_over_relaxation_time_1e10_W_per_m_K2_s": {"300 K": 33, "600 K": 79, "900 K": 110}, "doping_at_that_power_factor_per_cm3": {"300 K": 5e+20, "600 K": 9e+20, "900 K": 1e+21}, "seebeck_coefficient_at_that_power_factor_microvolt_per_K": {"300 K": 123, "600 K": 156, "900 K": 187}, "gap_of_these_bands_eV": 2.09}, "ground_state": {"method": "r²SCAN", "program": "dft", "energy_above_hull_meV_per_atom": 0, "magnetic_order": "none"}, "notes_on_the_results": {"notes": ["The bands are r²SCAN's, corrected by a fit to HSE06's own levels at 77 k-points. Near the edges the fit misses a point that is left out of it by about 13 meV, on average.", "The bands have a gap of 2.09 eV, against a gap of 1.49 eV in r²SCAN with spin–orbit coupling.", "Within 0.3 eV of their top, the valence bands have maxima at the zone-boundary point k = (0.5, 0.5, 0) (2 valleys), at a point near k = (0.08, 0, 0.5) (2 valleys, 0.13 eV lower) and at Γ (one valley, 0.14 eV lower). Here k is in the reciprocal axes of the conventional cell. Valleys with a barrier of under 15 meV between them count as one.", "The highest power factor is sought among the dopings of 10¹⁷ to 10²¹ per cm³ that give the coefficient the carriers' own sign, and leave the Fermi level within 0.5 eV of the gap. At 900 K it is still rising at one of those limits.", "The remaining notes are on the crystal's structure and ground state.", "Its volume ends 8% larger than in the measured structure from which it began, which is beyond the usual error.", "The crystal's relaxation began in space group P2_1/c with 12 atoms in the primitive cell, and ended within 0.03 Å of the higher symmetry of space group Cmcm.", "Only estimates put some other structures of this formula higher, so one may still be lower. They rest partly on a stored DFT result in the DFT code's r²SCAN+rVV10, shifted by a fit to the scale of the DFT code's r²SCAN, and partly on a structure that a learned potential relaxed, and DFT didn't."], "on_the_method": {"known_error": "In our only tests with gaps over 1 eV in r²SCAN, on three oxides and TiCoSb, whose gaps reach 2.2 eV, it fell short of all 14 measured coefficients, typically by a third."}}, "run_times": {"this_property": ["r²SCAN+SOC single point with band energies, 5 runs (6 atoms, 96 k-points): from 15 s (bands at 75 k-points) to 29 s (bands at 110 k-points) on 16 vCPUs (AMD EPYC), summing to 1.8 min.", "r²SCAN+SOC single point with band energies, 3 runs (6 atoms, 96 k-points): from 17 s (bands at 4 k-points) to 21 s (bands at 27 k-points) on 4 vCPUs (AMD EPYC), summing to 57 s.", "Gaussian-process model of a hybrid's correction to the bands, 4 runs: 2 s each on 4 vCPUs (AMD EPYC), summing to 8 s.", "HSE06+SOC single point with band energies, 3 runs (6 atoms, 32 k-points, light settings): from 1.7 min (bands at 20 k-points) to 2.0 min (bands at 25 k-points) on 16 vCPUs (AMD EPYC), summing to 5.6 min.", "BoltzTraP2, band interpolation and Boltzmann transport (6 atoms, 6 bands, 504 irreducible k-points): 9 s on 4 vCPUs (AMD EPYC).", "BoltzTraP2, band interpolation and search for valleys (6 atoms, 6 bands, 504 irreducible k-points): 6 s on 4 vCPUs (AMD EPYC).", "Together these used 2.1 vCPU-hours."]}}